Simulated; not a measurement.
{"reaction": "GaMe2(NEtMe) → GaMe(NEtMe) + Me", "what": "Loss of Me from (ethylmethylamido)dimethylgallium as a radical, in the gas", "ligands": {"Me": "methyl", "NEtMe": "ethylmethylamido"}, "about": "Each species is calculated as one uncharged molecule in vacuum, in its lowest form found, whatever its form in a real solid, liquid or vapour. Molecules are chosen to fill series, and some have never been made.", "series": ["Loss of Me from MMe2(NEtMe) as a radical, in the gas", "Loss of X from Ga(NEtMe)X2 as a radical, in the gas", "Loss of Me from GaMe2Z as a radical, in the gas"], "method": {"program": "The DFT code, in Gaussian basis sets, with all electrons and scalar relativity (X2C).", "structures": "Shapes, conformers and spins were searched with the learned potential OrbMol-v2. The lowest few of each spin were then relaxed in PBE0-D3(BJ), which also gave the harmonic vibrations. That used x2c-TZVPPall on C and H, and the energies' basis on other atoms.", "energies": "Single points on those structures, each with a search for lower electronic states, in x2c-TZVPPall (quadruple zeta from K on) with added diffuse functions, and with no counterpoise correction. Open shells are unrestricted, and so is a singlet where that lowers it. Each species has the spin that is lowest in ωB97M-V, which is the main method. ωB97M(2) is a double hybrid.", "CCSD(T)": "On restricted Hartree–Fock orbitals, in x2c-TZVPPall, plus MP2's change on going to x2c-QZVPPall with added diffuse functions. Hf to Hg instead have cc-pwCVTZ-PP and cc-pwCVQZ-PP, with core potentials. The valence is correlated, with any shells just under it, and the rest is frozen. It isn't extrapolated to a complete basis.", "thermal_terms": "An ideal gas at 1 bar, of rigid rotors with PBE0-D3(BJ)'s unscaled harmonic vibrations. The entropy of modes under about 100 cm⁻¹ is damped by Grimme's formula. Only one conformer counts, so entropies and free energies of floppy molecules are rough. All the methods share these terms, and the spin–orbit shift.", "charges_and_bond_orders": "Intrinsic charges and spin populations come from the DFT code's own form of intrinsic atomic orbitals, and bond orders are Wiberg–Mayer indices in similar orbitals.", "spin_orbit_coupling": "Only degenerate radicals' first-order lowering is counted, from their PBE0 orbitals, or for a free atom from the DFT code's built-in PBE atom."}, "check_against_measurements": "This reaction counts as unchecked, as the check had too few cases like it. On 36 measured main-group bond enthalpies (nearly all to H, halogens or alkyls, and none of them to Ga or In), ωB97M-V is off by a mean of 10 kJ/mol (3.1%), and passes the marks that were set beforehand.", "check_of_the_search": "Of 139 random reactions that were searched again, with 2.5 times the effort and other random starts, 0 of 263 species and 2 of 32 saddles came out over 4 kJ/mol lower. The largest fall in a barrier was 41 kJ/mol (13%). The reaction enthalpies moved by a mean of 0.1 kJ/mol (0.04%). That leaves out 1 whose repeat hadn't ended.", "products_less_reactants": {"enthalpy_at_298_K_kJ_per_mol": {"ωB97M-V": 323.1, "PBE0-D3(BJ)": 311.3, "r²SCAN-D4": 294.7, "ωB97M(2)": 326.1, "CCSD(T)": 324.2}, "agreement": "The 5 values agree on its sign. They span 31 kJ/mol, or 10% of ωB97M-V's.", "its_parts_kJ_per_mol": {"ωB97M-V electronic energy": 337.5, "spin–orbit shift": 0.0, "PBE0-D3(BJ) zero-point energy": -18.2, "heating to 298 K": 3.9}, "PBE0-D3(BJ)_entropy_at_298_K_J_per_mol_K": 148, "ωB97M-V_Gibbs_energy_at_1_bar_kJ_per_mol": {"298 K": 279, "500 K": 247, "700 K": 215}, "D3(BJ)_dispersion's_part_of_PBE0's_value_kJ_per_mol": 6.1}, "the_broken_bond_in_PBE0-D3(BJ)": {"ligand": "Me", "distances_Å": {"Ga–C": 1.957}, "bond_order": 0.89, "relaxed_force_constant_N_per_m": 234, "ligand's_intrinsic_charge_e": -0.3, "ligand's_Bader_charge_e": -0.42, "electronic_energy_to_part_the_unrelaxed_fragments_kJ_per_mol": 363, "their_relaxation_afterwards_kJ_per_mol": {"the rest": -2, "the ligand": -36}}, "ceilings_on_the_rate": {"method": "A rough ceiling, as no path was searched: the equilibrium constant, times the rate at which the two products would rejoin if every collision of hard spheres 5 Å across did so, and at most kT/h. A barrier to rejoining, a change of spin or the need to line up makes the real rate lower, perhaps by powers of ten. It's the forward rate alone, in the high-pressure limit, so a small molecule at a reactor's pressure can be far slower, and a surface far faster. The rates aren't checked against measurements, and an error of 10 kJ/mol changes one 8-fold at 300 °C. The methods share their entropies, whose error can be tenfold too, and isn't in the spread.", "200 °C": {"log10_of_the_rate_per_s": {"ωB97M-V": -17.8, "PBE0-D3(BJ)": -16.4, "r²SCAN-D4": -14.6, "ωB97M(2)": -18.1, "CCSD(T)": -17.9}, "spread_across_methods_in_powers_of_ten": 3.5, "in_ωB97M-V": {"set_by": "the products' parting", "ΔH_kJ_per_mol": 323, "log10_of_the_prefactor_of_exp(−ΔH/RT)_per_s": 17.9}}, "300 °C": {"log10_of_the_rate_per_s": {"ωB97M-V": -11.5, "PBE0-D3(BJ)": -10.4, "r²SCAN-D4": -8.9, "ωB97M(2)": -11.8, "CCSD(T)": -11.6}, "spread_across_methods_in_powers_of_ten": 2.9, "in_ωB97M-V": {"set_by": "the products' parting", "ΔH_kJ_per_mol": 323, "log10_of_the_prefactor_of_exp(−ΔH/RT)_per_s": 17.9}}, "400 °C": {"log10_of_the_rate_per_s": {"ωB97M-V": -7.1, "PBE0-D3(BJ)": -6.2, "r²SCAN-D4": -4.9, "ωB97M(2)": -7.3, "CCSD(T)": -7.2}, "spread_across_methods_in_powers_of_ten": 2.4, "in_ωB97M-V": {"set_by": "the products' parting", "ΔH_kJ_per_mol": 322, "log10_of_the_prefactor_of_exp(−ΔH/RT)_per_s": 17.9}}}, "species": [{"species": "GaMe2(NEtMe)", "name": "(ethylmethylamido)dimethylgallium", "formula": "C5H14GaN", "spin": "singlet", "starts_relaxed": {"by the learned potential": 32, "by DFT, until clearly higher": 2}, "in_PBE0-D3(BJ)": {"bonds_to_the_centre": [{"ligand": "Me", "count": 2, "distances_Å": {"Ga–C": 1.956}, "bond_order": 0.89, "relaxed_force_constant_N_per_m": 234, "ligand's_intrinsic_charge_e": -0.3}, {"ligand": "NEtMe", "count": 1, "distances_Å": {"Ga–N": 1.825}, "bond_order": 1.0, "relaxed_force_constant_N_per_m": 348, "ligand's_intrinsic_charge_e": -0.29}], "angles_degrees": {"C–Ga–C": [128], "C–Ga–N": [116]}, "centre's_charge_e": {"intrinsic": 0.89, "Bader": 1.4}, "dipole_moment_D": 0.09, "highest_filled_level_eV": -5.98, "orbital_gap_eV": 5.65, "zero_point_energy_kJ_per_mol": 477.7, "entropy_at_298_K_J_per_mol_K": 449, "strongest_harmonic_infrared_bands_[cm⁻¹,km/mol]": [[598, 76], [768, 66], [1042, 82], [2974, 194], [3121, 69]], "atoms_Å": "Ga 0.000 0.000 0.000; C -1.634 1.010 -0.369; H -2.467 0.660 0.241; H -1.483 2.072 -0.165; H -1.916 0.916 -1.420; C 0.256 -1.429 1.312; H 0.942 -1.106 2.099; H 0.689 -2.315 0.844; H -0.687 -1.713 1.780; C 3.104 -1.139 -1.989; C 2.741 -0.210 -0.838; N 1.467 0.454 -0.986; C 1.452 1.484 -1.992; H 4.075 -1.609 -1.815; H 2.355 -1.926 -2.094; H 3.163 -0.602 -2.937; H 3.536 0.543 -0.721; H 2.730 -0.788 0.091; H 2.227 2.240 -1.802; H 1.620 1.097 -3.005; H 0.488 1.995 -1.998"}}, {"species": "GaMe(NEtMe)", "name": "(ethylmethylamido)(methyl)gallium", "formula": "C4H11GaN", "spin": "doublet", "⟨S²⟩_in_ωB97M-V": 0.753, "starts_relaxed": {"by the learned potential": 32, "by DFT, until clearly higher": 3}, "in_PBE0-D3(BJ)": {"bonds_to_the_centre": [{"ligand": "Me", "count": 1, "distances_Å": {"Ga–C": 1.993}, "bond_order": 0.93, "relaxed_force_constant_N_per_m": 184, "ligand's_intrinsic_charge_e": -0.26}, {"ligand": "NEtMe", "count": 1, "distances_Å": {"Ga–N": 1.841}, "bond_order": 1.05, "relaxed_force_constant_N_per_m": 315, "ligand's_intrinsic_charge_e": -0.26}], "angles_degrees": {"C–Ga–N": [115]}, "centre's_charge_e": {"intrinsic": 0.53, "Bader": 0.91}, "centre's_intrinsic_spin_population": 0.78, "dipole_moment_D": 0.49, "highest_filled_level_eV": -5.18, "orbital_gap_eV": 3.1, "zero_point_energy_kJ_per_mol": 381.3, "entropy_at_298_K_J_per_mol_K": 402, "strongest_harmonic_infrared_bands_[cm⁻¹,km/mol]": [[1077, 59], [1196, 54], [1274, 62], [2955, 77], [2971, 200]], "atoms_Å": "Ga 0.000 0.000 0.000; C -0.539 1.234 -1.469; H 0.044 2.154 -1.393; H -0.368 0.779 -2.443; H -1.599 1.473 -1.363; C 0.636 -1.418 2.752; C 0.054 -0.035 2.941; N -0.248 0.645 1.707; C -0.799 1.959 1.929; H 0.842 -1.878 3.720; H 1.572 -1.380 2.189; H -0.056 -2.067 2.210; H -0.858 -0.109 3.553; H 0.757 0.574 3.532; H -0.102 2.601 2.486; H -1.020 2.456 0.983; H -1.733 1.915 2.507"}}, {"species": "Me", "name": "methyl radical", "formula": "CH3", "smiles": "[CH3]", "spin": "doublet", "⟨S²⟩_in_ωB97M-V": 0.753}], "run_times": ["search over shapes, conformers and spins, with the learned potential OrbMol-v2, 3 runs (4 to 21 atoms): 14 to 104 s each on 4 vCPUs (AMD EPYC, Intel Xeon).", "PBE0-D3(BJ) relaxations and vibrations, in the DFT code, 2 runs (17 to 21 atoms): 196 to 229 s each on 8 vCPUs (AMD EPYC).", "single points in four functionals, with PBE0's charges and bond orders, in the DFT code, 2 runs (17 to 21 atoms): 82 to 119 s each on 8 vCPUs (AMD EPYC).", "PBE0-D3(BJ) relaxations and vibrations, in the DFT code (4 atoms): 14 s on 4 vCPUs (Intel Xeon).", "single points in four functionals, with PBE0's charges and bond orders, in the DFT code (4 atoms): 15 s on 4 vCPUs (AMD EPYC).", "CCSD(T) in a triple-zeta basis, and MP2 in a quadruple-zeta one, in the DFT code, 2 runs (17 to 21 atoms): 463 to 797 s each on 16 vCPUs (AMD EPYC).", "CCSD(T) in a triple-zeta basis, and MP2 in a quadruple-zeta one, in the DFT code (4 atoms): 4 s on 4 vCPUs (AMD EPYC).", "PBE0-D3(BJ) single points of the two unrelaxed fragments, in the DFT code (17 atoms): 8 s on 4 vCPUs (AMD EPYC)."]}